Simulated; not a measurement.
{"formula": "VOF2", "space_group": "Cc", "property": "orbital make-up of the electronic states", "method": {"name": "r²SCAN+U (U = 1 eV on V), with Löwdin's projections of the states", "program": "our DFT code", "known_error": "In our tests on eleven compounds of Cr to Ni, VASP's U, which acts on other orbitals than our DFT code's, gave the d states 1 to 9 points more of the valence edge, in one made the lowest empty state another band's, and moved the d states' centre up by up to 0.4 eV and the anion's p down by up to 0.6 in the five where those were compared, while another choice of orbitals often changes a share by 10 to 60% of itself."}, "notes": ["Our DFT code projects the states on free atoms' orbitals, made orthogonal by Löwdin's method, and our own script averages over energy, so counts and shares are approximate.", "A shell's centre is the mean energy of the middle 80% of its filled states, over all its element's atoms, and its marks are the means around their 10% and 90% points. Its count includes its share of the bonds, so a formally empty shell has one too.", "What a shell has below the lowest energy that is counted, as in the 2s bands of N, O and F, is left out, so its count can be short.", "Energies are from the valence-band top, and states are counted down to −12 eV. A shell may have gaps between its marks, so its centre is a mean and needn't be a level. Weight in a distant band can pull a mark far out, and the centre too.", "The U lowers the filled states of the shell that it acts on and raises the empty ones, so these figures depend on its size.", "The shares of the highest filled and the lowest empty state are means over any states that are degenerate with them. Those within 0.3 eV can differ, since a flatter band nearby can outweigh that state.", "The rest of the states lies in shells that aren't named, such as most elements' outer s, or in no orbital, as between the atoms. Most metals' empty p shells aren't projected on, so their neighbours' counts and shares take in part of that weight.", "The remaining notes are on the crystal's structure and ground state.", "In our tests on five chlorides and bromides, the gap in r²SCAN with a U was up to 1.5 eV too narrow. We have tested no fluoride, whose gap may be several eV too narrow.", "r²SCAN+U can choose the wrong magnetic order, or give one to a crystal that really has none.", "A U can give moments to a compound with one d electron that really has none, as it does the metal SrVO₃, and VO₂, whose ions really pair."], "caution": "The crystal's structure or ground state is in some doubt; see the notes after the results.", "values": {"filled_shells": {"V 3d": {"electrons_per_atom": 2.9, "centre_eV": -3.28, "lower_mark_eV": -6.1, "upper_mark_eV": -0.1}, "O 2p": {"electrons_per_atom": 4.6, "centre_eV": -3.23, "lower_mark_eV": -5.4, "upper_mark_eV": -2.3}, "F 2p": {"electrons_per_atom": 5.6, "centre_eV": -4.66, "lower_mark_eV": -6.3, "upper_mark_eV": -2.9}}, "shares_within_0.3_eV_of_the_valence_band_top_percent": {"V 3d": 81, "F 2p": 17, "the rest": 1}, "shares_within_0.3_eV_of_the_conduction_band_bottom_percent": {"V 3d": 76, "O 2p": 18, "F 2p": 4, "the rest": 2}, "shares_of_the_highest_filled_state_percent": {"V 3d": 78, "F 2p": 20, "O 2p": 1, "the rest": 1}, "shares_of_the_lowest_empty_state_percent": {"V 3d": 79, "O 2p": 16, "F 2p": 4, "the rest": 2}}, "structure": {"cell": {"a": 8.864, "b": 5.154, "c": 5.286, "beta": 123.59}, "sites": [["V", "4a", 0, 0.2402, 0], ["O", "4a", 0.2131, 0.1778, 0.2161], ["F", "4a", 0.0024, 0.4365, 0.6895], ["F", "4a", 0.4233, 0.4419, 0.732]], "relaxed_in": "r²SCAN+U (U = 1 eV on V)", "starting_structure": "a calculated one from the Materials Project"}, "ground_state": {"method": "r²SCAN+U", "program": "our DFT code", "energy_above_hull_meV_per_atom": 30, "magnetic_order": "antiferromagnetic"}, "notes_on_the_results": {"notes": ["The remaining notes are on the crystal's structure and ground state.", "The crystal lies 30 meV per atom above another structure of this formula, one from our own calculations in space group Cc too but with its atoms arranged differently.", "The electrons with a U may settle in several states, and this is the lowest that a search found in this cell."]}, "run_times": {"this_property": ["Our DFT code, r²SCAN+U single point with density of states (16 atoms, 100 k-points, 968-point k-mesh for the density of states, spin-polarised): 64 s on 16 vCPUs (Intel Xeon)."]}}